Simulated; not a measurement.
{"formula": "Cu2ZnSnSe3S", "space_group": "P1", "property": "point defect", "of": {"defect": "N on S's site"}, "method": {"name": "HSE06 supercell at one k-point, with the atoms held where r²SCAN left them after a search in PBEsol, and corrected for its size", "program": "VASP 6.6.1, with our DFT code for the band gap and the permittivities, and pydefect 0.10.1 for the correction"}, "notes": ["Only the nearest neighbours are listed, so longer bonds may be left out.", "The remaining notes are on the crystal's structure and ground state.", "r²SCAN puts Cu's and Ag's filled d levels too high, so such a compound's gap is typically 0.6 to 1.1 eV too narrow, and can close."], "caution": "Some of these results are doubtful; see the notes after them.", "values": {"host_band_gap_eV": 0.91, "stable_charges": [0, -1], "transition_levels": [{"charges": "0/-1", "above_valence_band_eV": null, "below_conduction_band_eV": null}]}, "structure": {"cell": {"a": 5.625, "b": 5.627, "c": 6.872, "alpha": 114.05, "beta": 113.9, "gamma": 90.16}, "sites": [["Cu", "1a", 0, 0, 0], ["Cu", "1a", 0.2953, 0.7635, 0.5282], ["Zn", "1a", 0.5277, 0.4827, 0.0084], ["Sn", "1a", 0.7702, 0.2402, 0.5157], ["Se", "1a", 0.1623, 0.6411, 0.7755], ["Se", "1a", 0.3739, 0.373, 0.2542], ["Se", "1a", 0.9134, 0.8537, 0.2547], ["S", "1a", 0.6448, 0.1129, 0.7714]], "relaxed_in": "r²SCAN", "starting_structure": "a calculated one from the Materials Project"}, "ground_state": {"method": "r²SCAN", "program": "our DFT code", "energy_above_hull_meV_per_atom": 16, "magnetic_order": "none"}, "notes_on_the_results": {"notes": ["Charges from +1 to −1 were calculated, in a supercell of 48 atoms whose images lie 10.5 Å apart. There, at one mean-value k-point, away from Γ, VASP relaxed ten defect structures with PBEsol, and then, with r²SCAN, the best at each charge that the defect held. A relaxation stops, often at its first step in the second functional, once it is predicted to gain under 4 meV more in the first or 8 meV in the second, and that gain is counted. One that runs out of steps may have up to 50 meV left. The size correction (after Kumagai and Oba) uses a static permittivity of 12.4 to 13.3 by axis, from our DFT code's perturbation theory with r²SCAN. That functional gives this crystal a direct gap of only 0.19 eV, so the permittivity is a rough one, from a coarse k-mesh that avoids the points of high symmetry.", "VASP then ran HSE06 on two of the defect's structures and on the perfect cell, with the atoms held. Those are the states that were stable in r²SCAN or might become so, and the hybrid hasn't tested any other charge. The valence-band top is the perfect cell's highest level, moved by r²SCAN's step from its k-point to the true top, and the gap of 0.9 eV is HSE06's by our DFT code. These values leave out spin–orbit coupling, which narrows the ground state's gap by 0.02 eV.", "A carrier is widely spread in the hybrid. In so small a cell its exchange with itself and the size correction then make its level too deep, so that isn't settled. In our tests such acceptors came out 0.15 to 0.35 eV deeper than measured.", "As the Fermi level rises through the gap, the defect's charge goes from 0 to −1. (0/−1) isn't settled, and came out 0.06 eV above the valence-band top and 0.85 eV below the conduction-band bottom. No positive state was found to be stable in the gap.", "Counting from the valence-band top, the study from r²SCAN's energies, in the same gap, has (0/−1) shallow, about 0.033 eV from the valence-band top by a hydrogen-like model.", "At a charge of −1, it has 2 Cu at 1.95 Å, 1 Zn at 1.96 Å and 1 Sn at 2.05 Å, where S had 2 Cu at 2.27 Å, 1 Zn at 2.35 Å and 1 Sn at 2.48 Å. At a charge of 0, with one unpaired electron, it has 2 Cu at 1.95 Å, 1 Zn at 1.97 Å and 1 Sn at 2.06 Å, where S had 2 Cu at 2.27 Å, 1 Zn at 2.35 Å and 1 Sn at 2.48 Å.", "At a charge of 0 a carrier has a wide orbital, which in so small a cell gains up to 0.12 eV too much by exchange with itself, so it may be bound that much less."], "on_the_method": {"known_error": "Only two deep acceptors' levels were checked, which were 0.06 and 0.13 eV deeper than measured."}}, "run_times": {"this_property": ["Our DFT code, r²SCAN single point (8 atoms, 4×4×4 k-mesh): 30 s on 4 vCPUs (Intel Xeon Platinum 8124M).", "Our DFT code, HSE06 single point with band energies, 2 runs (8 atoms, 100 k-points): 83 s (bands at 2 k-points) and 3.5 min (bands at 7 k-points) on 16 vCPUs.", "Our DFT code, HSE06 single point (8 atoms, 100 k-points): 2.8 min on 16 vCPUs (AMD EPYC).", "Our DFT code, r²SCAN single point with band energies (8 atoms, 5×5×5 k-mesh, bands at 4 k-points): 17 s on 4 vCPUs (Intel Xeon 6975P-C).", "Our DFT code, r²SCAN DFPT permittivity and Born charges with their ground state (8 atoms, 4×4×4 k-mesh): 10 min on 4 vCPUs (AMD EPYC 9R45).", "Our DFT code, r²SCAN DFPT Γ-point phonons with their ground state (8 atoms, 4×4×4 k-mesh): 4.3 min on 4 vCPUs (Intel Xeon 6975P-C).", "pydefect, finite-size charge corrections, 10 runs: 2 to 3 s each on 4 vCPUs, summing to 22 s.", "Its runs, timed or not, include those on the perfect crystal, and the semilocal search for the defect's structures."]}}